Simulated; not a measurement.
{"property": "adsorption energy", "adsorbate": "CO", "adsorbate_name": "carbon monoxide", "adsorbate_formula": "CO", "surface": "bare NiSi(010), in the setting Pnma, whose b is the shortest axis", "series": ["Adsorption of light diatomic gases on bare NiSi(010), in the setting Pnma, whose b is the shortest axis, changing the molecule", "Adsorption of CO on bare silicides and aluminides, changing the compound"], "definition": "The energy of the slab with one adsorbate, less those of the relaxed clean slab and the free adsorbate, so that a negative one means binding. It has no zero-point, thermal or spin–orbit term.", "method": "Plane-wave PAW DFT, with a dipole correction and Gaussian smearing of 0.2 eV, extrapolated to none. r²SCAN+rVV10 relaxed the slabs at a cutoff of 570 eV with a shifted 2×2 mesh, and their energies are single points with a shifted 3×3 mesh. rev-vdW-DF2, vdW-DF2 and RPBE each relaxed the lowest structure and its references again, with no search of its own (so a looser form may be lower in it) and with the slab scaled to its own lattice, at 510 eV (570 for vdW-DF2). The free adsorbate is in a box, at Γ with 0.01 eV of smearing. The DFT code's cutoffs are the middle of a smooth edge, and its single points have its search for lower electronic states. The slab's runs have no spin.", "slab": "The slab was cut from the bulk crystal, with 5 atomic layers. The lowest 2 are held at the bulk's places. Its cell has 40 Ni and 40 Si, and one adsorbate on one side, which is 0.89 per nm².", "search": "The learned potential PET-MAD with D3 and another learned potential proposed poses from 208 starts and 24 further moves. DFT took a few steps in 10 trials, and went on to relax 2. The search was for the whole molecule, and didn't look for its reactions, whose products may lie much lower. Starts were put in contact, so a barrier may lie between the gas and a structure here.", "known_errors": "This sort of face wasn't checked against measurements. On others r²SCAN+rVV10 mostly bound small adsorbates too strongly, with mean errors of 23% for atoms, radicals and CO on bare metals, 31% for other molecules there and 41% on bare conducting compounds. Against the RPA on its own structures, on Cu, Ru, Mo and TiN, r²SCAN+rVV10 bound molecules more strongly by 0.42 eV on average (44%, in 38 cases), and atoms and radicals by 0.45 eV (12%, in 17). rev-vdW-DF2 did so by 21% and 13%. In 70 random cases, two searches that were at least as thorough as this one differed by over 0.05 eV in five (by up to 1.2 eV, or about 50%), and in a sixth only one of them found a minimum with the molecule whole. So a lower structure is missed in a few per cent or more. In 25 cases, 1.3 to 2 times the area moved the energy by 0.02 eV on average (1%), and 0.19 at most. On ten metallic faces two more held layers moved CO's and O's energies by 0.06 eV on average (2%), and by 0.13 at most.", "notes": ["This five-layer slab takes a (1×2) distortion of up to 0.5 Å, which is calculated and not a measured one, and an adsorbate can change it.", "The energies here count from a higher, metastable form."], "adsorption_energy_eV": {"r²SCAN+rVV10": -1.46, "rev-vdW-DF2": -1.24, "vdW-DF2": -0.83, "RPBE": -1.01}, "agreement": "The 4 functionals agree on the sign. They span 0.63 eV, or 43% of r²SCAN+rVV10's value.", "log10_of_the_desorption_rate_per_s": {"about": "Only an estimate, which takes the binding energy for the barrier. Its prefactor of 1e15 per second is assumed, and could be off by two or three powers of ten. Each 0.1 eV of error in the energy is about another, and r²SCAN+rVV10 mostly binds too strongly, so the true rate is probably higher, and may lie outside the range. A reaction may come first.", "150 °C": {"r²SCAN+rVV10": -2, "range_over_the_functionals": [-2, 5]}, "300 °C": {"r²SCAN+rVV10": 2, "range_over_the_functionals": [2, 8]}}, "in_r²SCAN+rVV10": {"geometry": {"about": "A bond here is a distance within 0.4 Å of the sum of two covalent radii, or 0.3 Å with H.", "binding": "Its C is bonded to 1 Ni of the surface.", "bonds_to_the_surface": {"adsorbate C to surface Ni": {"ang": [1.79], "bond_index_ICOBI": [0.64]}}, "height_of_its_lowest_C_over_the_outermost_Ni_and_Si_ang": 1.97, "its_most_changed_bonds_free_and_adsorbed_ang": {"C–O": [[1.126, 1.141]]}, "largest_move_in_the_slab_but_for_H_ang": {"Ni": 0.29}, "shortest_distance_to_its_periodic_images_ang": 9.94}, "parts_of_the_energy_eV": {"straining_the_slab": 0.18, "straining_the_adsorbate": 0.01, "joining_the_two_in_those_shapes": -1.65}, "rVV10's_term_within_the_whole_eV": -0.13, "bader_charges_e": {"net_on_the_adsorbate's_atoms": -0.19, "at_its_closest_bonds_before_and_after": {"adsorbate C": [1.21, 0.99], "surface Ni": [-0.53, -0.2]}}, "dipole_of_the_free_adsorbate_debye": 0.18, "work_function_clean_and_covered_eV": [4.81, 4.85], "d_band_centre_of_the_clean_site_from_the_fermi_level_eV": {"Ni": -1.97}, "vibrations": {"about": "Harmonic and unscaled. The slab is fixed but for atoms bonded to the adsorbate (unless 6.5 or more times as heavy as their partner), so some modes are partly the slab's. The zero-point change is with all of it fixed. The adsorbed list has only modes with over 12% of their kinetic energy on the adsorbate. Modes against the surface are rough, and those under 100 cm⁻¹ aren't listed.", "free_per_cm": [2196], "adsorbed_per_cm": [2078, 466, 420, 391, 172, 147], "change_of_zero_point_energy_on_adsorption_eV": 0.07}, "other_relaxed_structures": [{"binding": "Its C is bonded to 1 Ni and 2 Si of the surface; its O is bonded to 1 Ni of the surface. Within the slab 4 Ni–Si bonds opened.", "closest_bonds": ["adsorbate C to surface Si, 1.95 Å", "adsorbate C to surface Si, 1.95 Å"], "energy_from_the_same_zero_eV": -1.1}], "structure": {"about": "In Å, from the slab's nearest atom, with z along the outward normal.", "cell_ang": [[10.179, 0.0, 0.0], [0.0, 11.095, 0.0], [0.0, 0.0, 24.0]], "adsorbate": ["C -0.45 0.39 1.69", "O -0.75 0.63 2.76"], "nearest_atoms_of_the_slab": ["Ni 0.00 0.00 0.00", "Ni -2.51 -0.69 -0.37", "Si 1.69 1.47 -0.32", "Si -0.74 -2.24 -0.33", "Si -1.42 0.90 -1.68", "Si -3.39 1.49 -0.31", "Ni 2.58 -0.66 -0.38", "Ni 0.11 2.59 -1.66", "Si 0.93 -0.90 -1.90", "Si -0.84 4.24 -0.24"]}}, "as_the_other_functionals_relaxed_it": {"rev-vdW-DF2": {"lattice_longer_by_percent": 0.9, "bond_from_its_C_to_Ni_ang": 1.8, "clean_slab's_largest_move_from_r²SCAN+rVV10's_scaled_one_ang": 0.5}, "vdW-DF2": {"lattice_longer_by_percent": 4.0, "bond_from_its_C_to_Ni_ang": 1.85, "clean_slab's_largest_move_from_r²SCAN+rVV10's_scaled_one_ang": 0.5}, "RPBE": {"lattice_longer_by_percent": 1.8, "bond_from_its_C_to_Ni_ang": 1.81}}, "orbital_levels_from_the_vacuum_eV": {"about": "An empty level within 1.2 eV of the vacuum is left out.", "r²SCAN+rVV10": {"free_adsorbate": {"highest_filled": -9.43, "lowest_empty": -1.61}}}, "runs_below": "They are those on the slab with its adsorbate, and any that ran out of memory. The references' had like inputs, and are left out with their warnings. The first steps were stopped after six on purpose, which the DFT code can call a failure.", "run_times": ["relaxations with a learned potential, and not DFT (82 atoms): 8 s on one shared H100.", "search for poses with the learned potential PET-MAD-S 1.6.0 and D3 (82 atoms): 585 s on 16 vCPUs (AMD EPYC).", "r²SCAN+rVV10 first steps from several poses in the DFT code, 3 runs (82 atoms): 270 to 607 s each on 8 vCPUs (AMD EPYC).", "r²SCAN+rVV10 forces at displaced structures, for vibrations, in the DFT code (82 atoms): 964 s on 8 vCPUs (AMD EPYC).", "r²SCAN+rVV10 single point, 2 runs (82 atoms): 399 to 695 s each on 8 vCPUs (AMD EPYC).", "rev-vdW-DF2 relaxation (82 atoms): 259 s on 8 vCPUs (AMD EPYC).", "rev-vdW-DF2 single point (82 atoms): 127 s on 8 vCPUs (AMD EPYC).", "vdW-DF2 relaxation (82 atoms): 219 s on 8 vCPUs (AMD EPYC).", "vdW-DF2 single point (82 atoms): 124 s on 8 vCPUs (AMD EPYC).", "RPBE relaxation (82 atoms): 168 s on 8 vCPUs (AMD EPYC).", "RPBE single point (82 atoms): 105 s on 8 vCPUs (AMD EPYC)."]}